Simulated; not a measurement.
{"formula": "TiNi2Ga2", "space_group": "Pmmn", "property": "orbital make-up of the electronic states", "method": {"name": "r²SCAN, with Löwdin's projections of the states", "program": "our DFT code", "known_error": "In our tests on 61 crystals, our DFT code and VASP agreed within 0.05 eV on a centre and 1 point on a share nine times in ten, but another choice of orbitals often changes a share by 10 to 60% of itself, and typically moves a centre by 0.1 eV, or by 0.3 for an early metal's d and 0.7 for a metal's p."}, "notes": ["Our DFT code projects the states on free atoms' orbitals, made orthogonal by Löwdin's method, and our own script averages over energy, so counts and shares are approximate.", "A shell's centre is the mean energy of the middle 80% of its filled states, over all its element's atoms, and its marks are the means around their 10% and 90% points. Its count includes its share of the bonds, so a formally empty shell has one too.", "Energies are from the Fermi level, and states are counted down to −12 eV, or −17 for Ti 3d, Ga 4s and Ga 4p. A shell may have gaps between its marks, so its centre is a mean and needn't be a level. Weight in a distant band can pull a mark far out, and the centre too.", "Densities of states are of both spins, and are converged to about 5%, except beside narrow peaks and in dips. Those at the Fermi level are averaged over about 0.1 eV, so beside a steep edge they take in its tail.", "The rest of the states lies in shells that aren't named, such as most elements' outer s, or in no orbital, as between the atoms. Most metals' empty p shells aren't projected on, so their neighbours' counts and shares take in part of that weight."], "structure": {"origin_choice": 2, "cell": {"a": 4.034, "b": 4.06, "c": 8.547}, "sites": [["Ti", "2a", 0.25, 0.25, 0.1791], ["Ni", "2b", 0.25, 0.75, 0.3315], ["Ni", "2b", 0.25, 0.75, 0.9993], ["Ga", "2a", 0.25, 0.25, 0.5067], ["Ga", "2a", 0.25, 0.25, 0.8288]], "relaxed_in": "r²SCAN", "starting_structure": "a calculated one from the Alexandria database"}, "values": {"filled_shells": {"Ti 3d": {"electrons_per_atom": 2.9, "centre_eV": -2.19, "lower_mark_eV": -5.0, "upper_mark_eV": -0.3}, "Ni 3d": {"electrons_per_atom": 8.8, "centre_eV": -2.34, "lower_mark_eV": -3.6, "upper_mark_eV": -1.2}, "Ga 4s": {"electrons_per_atom": 1.2, "centre_eV": -6.91, "lower_mark_eV": -9.3, "upper_mark_eV": -2.8}, "Ga 4p": {"electrons_per_atom": 2.4, "centre_eV": -3.34, "lower_mark_eV": -7.2, "upper_mark_eV": -0.6}}, "states_at_the_fermi_level_per_eV_per_atom": 0.41, "mean_states_per_eV_per_atom_in_ranges_from_the_fermi_level": {"−1.5 to 0 eV": 0.62, "−0.3 to 0 eV": 0.54, "0 to 0.3 eV": 0.36, "0 to 1.5 eV": 0.52}, "shares_at_the_fermi_level_percent": {"Ni 3d": 38, "Ti 3d": 34, "Ga 4p": 20, "Ga 4s": 2, "the rest": 6}, "states_at_the_fermi_level_per_eV_per_atom_of_its_element": {"Ti 3d": 0.7, "Ni 3d": 0.39, "Ga 4s": 0.019, "Ga 4p": 0.21}}, "ground_state": {"method": "r²SCAN", "program": "our DFT code", "energy_above_hull_meV_per_atom": 65, "magnetic_order": "none"}, "notes_on_the_results": {"notes": ["Within 1.5 eV of the Fermi level the density of states, per eV and atom and averaged over about 0.1 eV, is highest (1.06) at the upper end of that range. Within 1.5 eV of the Fermi level it is lowest (0.26) at +0.35 eV."]}, "run_times": {"this_property": ["Our DFT code, r²SCAN single point with density of states (10 atoms, 324 k-points, 2,048-point k-mesh for the density of states): 30 s on 16 vCPUs (AMD EPYC)."]}}